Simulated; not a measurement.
{"formula": "TlV2SbO8", "space_group": "Pnma", "property": "Bader charges", "method": {"name": "r²SCAN, with Bader's analysis of the density", "program": "our DFT code", "known_error": "In our tests on over 100 crystals, our DFT code's and VASP's mean charges of an element differed by 0.01 e in the median, and by about 0.3 e at most, in perchlorates, where our DFT code's match a calculation with all the electrons."}, "notes": ["Sites are numbered by element in the order of the structure's list, and are given only where an element's atoms differ by 0.05 e or more.", "A Bader charge is not an oxidation state: in a salt it's usually smaller, and in an alloy it also counts how the atoms share the space.", "Our own script averages the atoms' charges, and gives any maximum of the density on a bond between two like atoms of a non-metal or metalloid to those atoms.", "The values leave out spin–orbit coupling.", "The remaining notes are on the crystal's structure and ground state.", "A measured crystal that otherwise matches it is reported with a distortion to a lower symmetry, which the calculated one lacks.", "In our tests on thirteen oxides of pentavalent V, the gap in r²SCAN was from 13% narrower than the measured one to 30% wider, and more often wider."], "structure": {"cell": {"a": 14.81, "b": 5.572, "c": 8.777}, "sites": [["Tl", "4c", 0.1116, 0.25, 0.0685], ["V", "4c", 0.2179, 0.25, 0.483], ["V", "4c", 0.4776, 0.25, 0.7947], ["Sb", "4c", 0.3752, 0.25, 0.1726], ["O", "4c", 0.1323, 0.25, 0.3714], ["O", "4c", 0.3163, 0.25, 0.374], ["O", "4c", 0.3922, 0.25, 0.6807], ["O", "4c", 0.4441, 0.25, 0.9817], ["O", "8d", 0.0426, 0.5035, 0.7533], ["O", "8d", 0.2117, 0.5084, 0.5979]], "relaxed_in": "r²SCAN", "starting_structure": "a measured one from the Crystallography Open Database"}, "values": {"mean_charges_e": {"Tl": 0.87, "V": 2.29, "Sb": 3.19, "O": -1.08}, "charges_of_unlike_sites_e": {"O1": -0.86, "O2": -1.14, "O3": -0.88, "O4": -1.12, "O5": -1.17, "O6": -1.15}, "mean_basin_volumes_Å3": {"Tl": 28.9, "V": 7.5, "Sb": 8.8, "O": 15.7}}, "ground_state": {"method": "r²SCAN", "program": "our DFT code", "energy_above_hull_meV_per_atom": 0, "magnetic_order": "none"}, "notes_on_the_results": {"notes": ["The remaining notes are on the crystal's structure and ground state.", "The crystal's relaxation began in space group P2_1/c with 48 atoms in the primitive cell, and ended within 0.03 Å of the higher symmetry of space group Pnma."]}, "run_times": {"this_property": ["Our DFT code, r²SCAN single point with Bader charges (48 atoms, 60 k-points): 39 s on 16 vCPUs (AMD EPYC)."]}}